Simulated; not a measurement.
{"formula": "Ca4Au", "space_group": "Pm-3m", "property": "Bader charges", "method": {"name": "r²SCAN, with Bader's analysis of the density", "program": "our DFT code", "known_error": "In our tests on over 100 crystals, our DFT code's and VASP's mean charges of an element differed by 0.01 e in the median, and by about 0.3 e at most, in perchlorates, where our DFT code's match a calculation with all the electrons."}, "notes": ["Sites are numbered by element in the order of the structure's list, and are given only where an element's atoms differ by 0.05 e or more.", "A Bader charge is not an oxidation state: in a salt it's usually smaller, and in an alloy it also counts how the atoms share the space.", "Our own script averages the atoms' charges, and gives any maximum of the density on a bond between two like atoms of a non-metal or metalloid to those atoms.", "The values leave out spin–orbit coupling."], "caution": "Some of these results are doubtful; see the notes after them.", "values": {"mean_charges_e": null}, "structure": {"cell": {"a": 5.794}, "sites": [["Ca", "1a", 0, 0, 0], ["Ca", "3c", 0, 0.5, 0.5], ["Au", "1b", 0.5, 0.5, 0.5]], "relaxed_in": "r²SCAN", "starting_structure": "a calculated one from the Alexandria database"}, "ground_state": {"method": "r²SCAN", "program": "our DFT code", "energy_above_hull_meV_per_atom": 62, "magnetic_order": "ferromagnetic", "kind_of_order_is_decided_in_this_method": false}, "notes_on_the_results": {"notes": ["A run for this analysis departs from the ground state's: a moment differs by 0.16 μB. So one of the two isn't converged, or they are in different states. For that reason its figures, which follow, don't count as the crystal's values.", "Bader charges, in e, as each element's mean: Ca +0.82 and Au −3.29.", "Where an element's atoms differ, their charges by site are: Ca1 −0.17 and Ca2 +1.15.", "The atoms' regions have mean volumes, in Å³, of: Ca 30.5 and Au 72.7.", "The remaining notes are on the crystal's structure and ground state.", "The magnetic order is undecided, since no order with opposed spins was tried. DFT often gives a metal weak moments that the real one lacks, so this one's may not be real."]}, "run_times": {"this_property": ["Our DFT code, r²SCAN single point with Bader charges, 2 runs (5 atoms, 500 k-points, spin-polarised): 33 to 37 s each on 4 vCPUs (Intel Xeon)."]}}